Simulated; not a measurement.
{"formula": "BiRuO4", "space_group": "P2_1/c", "property": "altermagnetism and spin splitting", "method": {"name": "r²SCAN", "program": "dft", "known_error": "Its classing of a given order agreed with a second analysis for all 137 antiferromagnets in our tests, so it is as sure as the calculated order and structure."}, "notes": ["The values leave out spin–orbit coupling.", "The remaining notes are on the crystal's structure and ground state.", "The ground state's band edges weren't searched for again with spin–orbit coupling, so its gap with that may be too wide. The ground state's two gaps alone don't show whether spin–orbit coupling has inverted the bands.", "The magnetic orders were compared without spin–orbit coupling, which is strong on Ru, and can change which is lowest.", "r²SCAN can choose the wrong magnetic order, or give one to a crystal that really has none."], "caution": "The crystal's structure or ground state is in some doubt; see the notes after the results.", "values": {"is_altermagnet": false, "largest_spin_moment_within_a_sphere_μB": 1.26, "best_other_order_less_best_altermagnet_meV_per_magnetic_atom": -8.8}, "structure": {"cell": {"a": 7.479, "b": 5.467, "c": 7.552, "beta": 101.43}, "sites": [["Bi", "4e", 0.164, 0.2181, 0.3904], ["Ru", "4e", 0.3353, 0.7344, 0.2031], ["O", "4e", 0.1096, 0.5299, 0.1792], ["O", "4e", 0.1791, 0.0026, 0.134], ["O", "4e", 0.3297, 0.6564, 0.9502], ["O", "4e", 0.4429, 0.0881, 0.7875]], "relaxed_in": "r²SCAN", "starting_structure": "a calculated one from the Alexandria database"}, "ground_state": {"method": "r²SCAN", "program": "dft", "energy_above_hull_meV_per_atom": 0, "magnetic_order": "antiferromagnetic"}, "notes_on_the_results": {"notes": ["In the calculated order, spins are opposed in all of the Ru–Ru pairs at 3.65 Å and in all at 3.78 Å. The real crystal's pattern can be another.", "It isn't an altermagnet, since a translation takes one spin's atoms to the other's, which makes the two spins' bands the same at every k-point. Of the orders that were searched, the best altermagnet lies 8.8 meV per Ru higher. That compares the best order of each sort on the structure and k-points of the search's rougher runs, and so leaves out what each gains by relaxing.", "The remaining notes are on the crystal's structure and ground state.", "Without a U, the gap in r²SCAN of a compound with moments on an open d shell can be several times too narrow."]}}